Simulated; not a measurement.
{"formula": "Na3USe4", "space_group": "Cmmm", "property": "magnetic ground state among collinear orders", "method": {"name": "r²SCAN+rVV10", "program": "dft", "known_error": "On compounds of Ce, Yb and the actinides in our tests, it told rightly whether a magnet has a net moment or is an antiferromagnet in 29 of 41, and gave moments to 30 of 43 that have no magnetic order. Its competing phases and elements may have used any of our builds. Put on one zero, their energies agreed within 0.13 meV per atom in nine of ten, but about one magnetic run in fifty ended in another state."}, "notes": ["The moments are spins alone, and a site's is that within a sphere whose radius is about 0.4 of its atom's shortest bond.", "A label such as Se2 counts that element's sites, in the structure's order.", "The values with spin–orbit coupling rest on a further run, with no atom moved and the spins started along c. All the others leave it out. A small change in an actinide's spin doesn't show that the coupling matters little.", "A partly filled 5f shell has several states in r²SCAN, and a calculation can end in one that is up to 0.1 eV per atom above the lowest, with another gap and another ranking of the magnetic orders.", "The moments on uranium are the spins alone, without the orbital moment, which opposes the spin and is usually as large or larger. The real moments on uranium, and their order, may be quite different, or they may vanish.", "r²SCAN puts the filled 5f levels of uranium too high and the empty ones too low, so the real gap may be much wider than r²SCAN's.", "With spin–orbit coupling a gap in r²SCAN+rVV10 is usually too narrow, so it needn't be nearer the real one than the gap without."], "caution": "Some of these results are doubtful; see the notes after them.", "structure": {"cell": {"a": 8.314, "b": 11.568, "c": 4.19}, "sites": [["Na", "2a", 0, 0, 0], ["Na", "4f", 0.25, 0.25, 0.5], ["U", "2b", 0.5, 0, 0], ["Se", "4h", 0.2711, 0, 0.5], ["Se", "4i", 0, 0.2695, 0]], "relaxed_in": "r²SCAN+rVV10", "starting_structure": "a calculated one, made by putting other elements into a structure from the Materials Project or the Crystallography Open Database and relaxing it with the learned potential PET-OMat"}, "values": {"magnetic_order": "antiferromagnetic", "kind_of_order_is_decided_in_this_method": true, "net_moment_μB_per_formula_unit": 0.0, "site_moments_μB": {"U": [1.33, -1.33], "Se2": [0.08, -0.08]}, "with_spin_orbit": {"sizes_of_spin_moments_μB": {"U": 1.2}}, "without_it_on_the_same_k_points": {"sizes_of_spin_moments_μB": {"U": 1.33}}, "list_of_orders": [{"order": "the ground state's order (spins opposed in all of the U–U pairs at 4.19 Å and none at 7.12 Å)", "energy_meV_per_magnetic_atom": -11.9}, {"order": "spins opposed in all of the U–U pairs at 4.19 Å and half at 7.12 Å", "energy_meV_per_magnetic_atom": -8.8}, {"order": "spins opposed in all of the U–U pairs at 4.19 Å and all at 7.12 Å", "energy_meV_per_magnetic_atom": -6.8}, {"order": "spins opposed in none of the U–U pairs at 4.19 Å and all at 7.12 Å", "energy_meV_per_magnetic_atom": -3.6}, {"order": "parallel spins", "energy_meV_per_magnetic_atom": 0}]}, "ground_state": {"method": "r²SCAN+rVV10", "program": "dft", "energy_above_hull_meV_per_atom": 27}, "notes_on_the_results": {"notes": ["By their coarse meshes of k-points, the list's energies can be several meV off.", "The crystal lies 27 meV per atom above another structure of this formula, one from Alexandria in space group P2/c.", "Spins are opposed in all of the U–U pairs at 4.19 Å. The spins form alternating (001) layers, 4.2 Å apart.", "This is the lowest state found from seven collinear starts. The list's distances and energies, per U, are from rougher runs with fewer k-points, on the structure relaxed from parallel spins. With the full k-points, and relaxed only where that promised a gain, this state lies 11.1 meV per U below parallel spins. Relaxing this order promised next to no gain, so its structure is the one to which the parallel start relaxed. The list leaves out further states, from −2.1 up."]}}